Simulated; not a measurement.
{"formula": "NaTiO(PO4)", "space_group": "P2_1/c", "property": "relaxed structure and formation energy", "method": {"name": "r²SCAN", "program": "dft", "known_error": "On oxides and halides in our tests, it missed measured formation enthalpies by 0.07 eV per atom and volumes by 1% on average. Its competing phases and elements may have used any of our builds. Put on one zero, their energies agreed within 0.13 meV per atom in nine of ten, but about one magnetic run in fifty ended in another state."}, "notes": ["A learned potential took the relaxation's first steps, and DFT finished it. No distortion of lower symmetry was looked for, except any that an order of spins or orbitals brings, so the crystal may be unstable against one.", "The hull is built from a list of measured and predicted phases of these elements, in the same method. Most of those were relaxed by a learned potential and then loosely by DFT, which in a few left the potential's cell as it was.", "In our tests the cohesive energies of 22 transition metals missed by 0.4 eV per atom on average, and a compound carries its elements' errors in proportion.", "A label such as O1 counts that element's sites, in the structure's order.", "The formation energy is relative to bcc Na, ω-Ti (lower in r²SCAN than its usual form), black P (measured enthalpies usually start from red P or else from white P, which lies higher) and O₂ molecules.", "In a wide-gap oxide of Ti, V, Nb, Ta, Mo or W, the gap in r²SCAN is typically 0 to 15% below the measured edge of absorption, by our tests."], "values": {"formation_energy_eV_per_atom": -2.807, "energy_above_hull_meV_per_atom": 0, "cohesive_energy_eV_per_atom": 5.73, "band_gap_eV": 3.61, "gap_is_direct": false, "least_direct_gap_eV": 3.65, "density_g_per_cm3": 3.35, "volume_Å3_per_atom": 11.27, "magnetic_order": "none", "dimensions_of_bonding": 3, "is_polar": false, "nearest_neighbours_Å": {"P–O": 1.54, "Ti–O": 1.74, "Na–O": 2.22}, "neighbours": {"Na": "8 O (7 at 2.22 to 2.77 and 1 at 3.17 Å) [2 more O at 3.40 to 3.46 Å]", "Ti": "6 O (1 at 1.74 and 5 at 1.99 to 2.04 Å) [TiO₆ octahedron, uneven bonds, angles 86 to 94°]", "P": "4 O (3 at 1.54 and 1 at 1.55 Å)", "O1": "1 P at 1.54 Å, 1 Ti at 2.00 Å (P–O–Ti 142°) and 1 Na at 2.38 Å", "O2": "1 P at 1.55 Å, 1 Ti at 2.04 Å (P–O–Ti 129°) and 2 Na at 2.50 and 2.53 Å", "O3": "2 Ti at 1.74 and 1.99 Å (143° apart) and 1 Na at 2.22 Å", "O4": "1 P at 1.54 Å, 1 Ti at 2.02 Å (P–O–Ti 132°) and 2 Na at 2.46 and 2.77 Å", "O5": "1 P at 1.54 Å, 1 Ti at 2.01 Å (P–O–Ti 148°) and 2 Na at 2.40 and 3.17 Å"}, "shortest_distances_of_other_pairs_Å": {"Na–P": 2.98, "Na–Ti": 3.28, "Ti–Ti": 3.54, "Na–Na": 3.78}, "lowest_mixture_of_other_formulas": [{"formula": "NaTi2(PO4)3", "space_group": "R-3c", "share_of_atoms": 0.45, "formation_energy_eV_per_atom": -2.778, "structure_is_from": "the Materials Project"}, {"formula": "Na4TiO(PO4)2", "space_group": "Cmme", "share_of_atoms": 0.4, "formation_energy_eV_per_atom": -2.604, "structure_is_from": "the Materials Project"}, {"formula": "TiO2", "space_group": "I4_1/amd", "share_of_atoms": 0.15, "formation_energy_eV_per_atom": -3.326, "structure_is_from": "the Materials Project"}], "energy_above_that_mixture_meV_per_atom": -17}, "structure": {"cell": {"a": 6.609, "b": 8.505, "c": 7.084, "beta": 115.03}, "sites": [["Na", "4e", 0.249, 0.0799, 0.231], ["Ti", "4e", 0.2518, 0.7433, 0.9851], ["P", "4e", 0.2496, 0.0701, 0.7493], ["O", "4e", 0.0647, 0.1776, 0.5969], ["O", "4e", 0.1582, 0.534, 0.3746], ["O", "4e", 0.2513, 0.681, 0.7509], ["O", "4e", 0.3456, 0.532, 0.1265], ["O", "4e", 0.4297, 0.1811, 0.8998]], "relaxed_in": "r²SCAN", "before_relaxation": {"source": "a calculated one from the Materials Project", "space_group": "P2_1/c", "cell": {"a": 6.726, "b": 8.583, "c": 7.21, "beta": 115.39}, "sites": [["Na", "4e", 0.2505, 0.079, 0.2275], ["Ti", "4e", 0.2515, 0.7427, 0.9831], ["P", "4e", 0.2496, 0.0706, 0.7494], ["O", "4e", 0.0635, 0.1783, 0.6008], ["O", "4e", 0.1627, 0.5333, 0.3766], ["O", "4e", 0.2523, 0.6824, 0.752], ["O", "4e", 0.341, 0.5313, 0.1249], ["O", "4e", 0.4305, 0.182, 0.8958]]}}, "notes_on_the_results": {"notes": ["Through its 8 O, Na shares edges with 2 Na, 4 Ti and 2 P, and corners with 2 Na, 1 Ti and 3 P. Through its 6 O, Ti shares edges with 4 Na, and corners with 1 Na, 2 Ti (Ti–O–Ti 143°) and 4 P. Through its 4 O, P shares edges with 2 Na, and corners with 3 Na and 4 Ti.", "The TiO₂ in the mixture lies 14 meV per atom below its usual form, which is in space group P4_2/mnm (COD 9001681).", "Learned potentials relaxed some other structures of this formula and put them higher, and DFT didn't calculate them, so one may still be lower. The nearest are in space groups Pna2_1, P2_1 and Pnma, and are estimated to lie about 20, 20 and 20 meV per atom higher.", "The relaxed crystal is itself among the listed phases, one from the Materials Project, and the Materials Project or the COD lists a sample in its space group.", "No moments survive from a start with parallel spins.", "The band gap is indirect, from a point near k = (0.36, 0.17, −0.09) to the zone-boundary point k = (0.5, 0.5, 0). The least direct gap lies at a point near k = (0.39, 0.32, −0.04). Here k is in the reciprocal axes of the conventional cell."]}, "run_times": {"relaxation_and_ground_state": ["The learned potential PET-MAD, first guess at the structure, which DFT may not use (32 atoms): 17 s on 4 vCPUs (AMD EPYC).", "r²SCAN single point, 2 runs (32 atoms): 11 s (24 k-points, spin-polarised) and 14 s (120 k-points) on 16 vCPUs (AMD EPYC).", "r²SCAN relaxation (32 atoms, 24 k-points, 6 steps): 13 s on 16 vCPUs (AMD EPYC).", "r²SCAN single point with band energies, 3 runs (32 atoms, 24 k-points): from 15 s (bands at 34 k-points) to 19 s (bands at 74 k-points) on 16 vCPUs (AMD EPYC), summing to 52 s.", "Together these used 25 vCPU-minutes."]}}